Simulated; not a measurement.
{"formula": "C4H8AgN3S", "space_group": "P2_1/m", "property": "Bader charges", "method": {"name": "r²SCAN+rVV10, with Bader's analysis of the density", "program": "our DFT code", "known_error": "In our tests on over 100 crystals, our DFT code's and VASP's mean charges of an element differed by 0.01 e in the median, and by about 0.3 e at most, in perchlorates, where our DFT code's match a calculation with all the electrons."}, "notes": ["Sites are numbered by element in the order of the structure's list, and are given only where an element's atoms differ by 0.05 e or more.", "A Bader charge is not an oxidation state: in a salt it's usually smaller, and in an alloy it also counts how the atoms share the space.", "Our own script averages the atoms' charges, and gives any maximum of the density on a bond between two like atoms of a non-metal or metalloid to those atoms.", "The remaining notes are on the crystal's structure and ground state.", "r²SCAN+rVV10 puts Cu's and Ag's filled d levels too high, so such a compound's gap is typically 0.6 to 1.1 eV too narrow, and can close."], "structure": {"cell": {"a": 6.942, "b": 14.713, "c": 7.06, "beta": 88.99}, "sites": [["Ag", "2e", 0.1018, 0.25, 0.4536], ["Ag", "2e", 0.379, 0.25, 0.128], ["C", "2e", 0.3017, 0.25, 0.6651], ["C", "2e", 0.8411, 0.25, 0.3166], ["C", "4f", 0.1932, 0.6082, 0.1703], ["C", "4f", 0.2574, 0.008, 0.6846], ["C", "4f", 0.4074, 0.0227, 0.226], ["N", "2e", 0.4157, 0.25, 0.7847], ["N", "2e", 0.6973, 0.25, 0.2338], ["N", "4f", 0.3755, 0.5666, 0.2168], ["N", "4f", 0.4189, 0.5513, 0.7227], ["H", "4f", 0.0966, 0.6118, 0.2944], ["H", "4f", 0.1221, 0.5702, 0.0591], ["H", "4f", 0.1346, 0.5345, 0.6495], ["H", "4f", 0.2229, 0.6767, 0.1205], ["H", "4f", 0.2189, 0.0487, 0.8093], ["H", "4f", 0.2888, 0.0537, 0.5658], ["H", "4f", 0.3956, 0.6192, 0.7254], ["H", "4f", 0.485, 0.6103, 0.2423], ["S", "4f", 0.2263, 0.0988, 0.1779]], "relaxed_in": "r²SCAN+rVV10", "starting_structure": "a measured one from the Crystallography Open Database"}, "values": {"mean_charges_e": {"Ag": 0.49, "C": 0.61, "N": -1.36, "H": 0.16, "S": -0.15}, "charges_of_unlike_sites_e": {"Ag1": 0.46, "Ag2": 0.52, "C1": 0.81, "C2": 0.83, "C3": 0.35, "C4": 0.3, "C5": 0.98, "N1": -1.47, "N2": -1.48, "N3": -1.3, "N4": -1.3, "H1": 0.03, "H2": 0.07, "H3": 0.07, "H4": 0.06, "H5": 0.06, "H6": 0.05, "H7": 0.48, "H8": 0.47}, "mean_basin_volumes_Å3": {"Ag": 22.6, "C": 9.8, "N": 15.5, "H": 5.4, "S": 26.4}}, "ground_state": {"method": "r²SCAN+rVV10", "program": "our DFT code", "energy_above_hull_meV_per_atom": 180, "magnetic_order": "none"}, "notes_on_the_results": {"notes": ["The remaining notes are on the crystal's structure and ground state.", "Its volume ends 7% smaller than in the measured structure from which it began. The calculation leaves out thermal and zero-point expansion."]}, "run_times": {"this_property": ["Our DFT code, r²SCAN+rVV10 single point with Bader charges (68 atoms, 60 k-points): 42 s on 16 vCPUs (AMD EPYC)."]}}